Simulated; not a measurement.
{"material": "ZrO2 with Dy on 12.5% of the cation sites and compensating vacancies on 3.12% of the O sites, stress-free", "wanted": "its permittivity, stiffness and piezoelectric constants", "series": ["ZrO2 with 4 X on cation sites and 2 anion vacancies, in a cell of 32 formula units, stress-free: the element X changes", "Fluorite oxides with 4 Dy on cation sites and 2 anion vacancies, in a cell of 32 formula units, stress-free: the host changes", "ZrO2 with 2n Dy on cation sites and n anion vacancies, in a cell of 32 formula units, stress-free: the number n changes"], "method": "Plane-wave PAW DFT in our DFT code, at 0 K, in a neutral periodic cell of 32 formula units, Zr28Dy4O62, with a smooth cutoff centred at 570 eV (510 in HSE06). Structures were searched with the learned potential PET-MAD, and relaxed on the forces of r²SCAN+rVV10. The cations are in one fixed quasi-random arrangement. Vacancies and guest anions are on the lowest sites that a search of each stress-free phase found. The search for the tetragonal phase leans against forms in which Hf and Zr lose their eighth bond, so such a form can lie lower. The cell's edges are relaxed and its angles held, but for the monoclinic one. The 4f shell of Dy is held in the core. Values in r²SCAN, PBEsol, LDA and HSE06 are each relaxed again in that functional, on its own lattice. Gaps are between the last filled and the first empty level on four k-points that include Γ, after a search for lower electronic states. Optical permittivities and Born charges are by perturbation theory, on k-points that our DFT code refines. The ions' harmonic response, the stiffness and the Berry phases are by finite differences on the k-point (¼, ¼, ¼), and in HSE06 on those four points.", "definitions": "Permittivities are relative and at fixed strain, stiffnesses are at fixed field, and piezoelectric constants are the proper ones. All are those of one domain, with no part from moving walls, hopping defects or a change of phase. Axes 1, 2 and 3 are x, y and z, which lie along or near each cell's a, b and c. In the polar phase a is the long axis, and c points along the polarisation as counted from the fluorite structure. The tetragonal phase has a cell like the fluorite's, and its fourfold axis is that of its largest shift, which is usually a. d33f is along c, with the plane across it clamped. A mean is a third of the trace. The effective polar frequency is that at which one vibration with all the Born charges' strength would give the ions' part of the permittivity. The shifts are means along axis 3, for a field or a strain along it, and linearity is tested only there. Coordinations are Hoppe's effective ones.", "known_errors": ["Mean errors of r²SCAN+rVV10 against measurements at room temperature, with marks that were set beforehand: monoclinic and polar fluorites' static permittivity, 17% on 4 values (mark 25%); bulk yttria-stabilised zirconia's static permittivity, 21% on 4 values (mark 20%) and 44% on 1 change with doping, which misses; doped tetragonal and cubic films' static permittivity, 41% on 6 values (mark 25%), which misses; yttria-stabilised zirconia's optical permittivity, 9% on 1 value (mark 10%).", "For HfO2 and its alloys alone, the sizes were off by these amounts: static permittivity −31 to +145% (8 values).", "For ZrO2 and its alloys alone, the sizes were off by these amounts: static permittivity −11 to +27% (6 values); optical permittivity +9% (1 value).", "Laboratories differ by up to about half on these permittivities. Stiffnesses, piezoelectric constants, strained films and uncompensated vacancies weren't checked against measurements.", "Against denser k-meshes, in one or two doped cells, the semilocal permittivities, stiffnesses and e33 moved by 0.2% at most, and the shears' e by under 2%, but the one k-point splits tetragonal HfO2's two equal principal values by up to 6%.", "In 16 polar cells VASP, along our DFT code's patterns of shifts, differed on average by 2.9% in the ions' part of ε33, 3.7% in e33 and 0.6% in C33.", "In 3 doped hafnias, the standard deviation between two or three quasi-random arrangements was 0 to 2% in the monoclinic phase's mean static permittivity, 1 to 5% in the polar one's, 18 to 39% in the tetragonal one's and 7 to 43% in e33.", "In 5 doped zirconias, the standard deviation between two or three quasi-random arrangements was 0 to 1% in the monoclinic phase's mean static permittivity, 1 to 10% in the polar one's, 2 to 7% in the tetragonal one's and 3 to 32% in e33."], "doubts": ["Some of these results are doubtful; see the notes after them."], "phases": {"polar orthorhombic (Pca2₁)": {"mean_static_permittivity": {"r²SCAN+rVV10": 25.9, "r²SCAN": 26.2, "PBEsol": 26.9, "LDA": 28.0, "HSE06": 25.2}, "static_permittivity_11_22_33": {"r²SCAN+rVV10": [20.7, 25.5, 31.5], "r²SCAN": [21.2, 26.4, 31.2], "PBEsol": [21.8, 27.2, 31.7], "LDA": [20.6, 25.8, 37.4], "HSE06": [20.5, 25.4, 29.8]}, "mean_optical_permittivity": {"r²SCAN+rVV10": 4.87, "r²SCAN": 4.85, "PBEsol": 5.3, "LDA": 5.29, "HSE06": 4.52}, "e33_C_per_m2": {"r²SCAN+rVV10": -1.1, "r²SCAN": -0.9, "PBEsol": -1.02, "LDA": -1.09, "HSE06": -0.79}, "e31_C_per_m2": {"r²SCAN+rVV10": -0.28, "r²SCAN": -0.63, "PBEsol": -0.3, "LDA": 1.2, "HSE06": -0.75}, "e32_C_per_m2": {"r²SCAN+rVV10": -1.27, "r²SCAN": -1.21, "PBEsol": -1.14, "LDA": -1.11, "HSE06": -1.11}, "e15_C_per_m2": {"r²SCAN+rVV10": 0.04, "r²SCAN": -0.02, "PBEsol": 0.02, "LDA": 0.16, "HSE06": -0.05}, "e24_C_per_m2": {"r²SCAN+rVV10": 0.8, "r²SCAN": 0.78, "PBEsol": 0.82, "LDA": 0.93, "HSE06": 0.7}, "d33_pm_per_V": {"r²SCAN+rVV10": -2.2, "r²SCAN": -1.3, "PBEsol": -2.1, "LDA": -3.6, "HSE06": -1.0}, "d31_pm_per_V": {"r²SCAN+rVV10": 1.3, "r²SCAN": -0.3, "PBEsol": 1.1, "LDA": 7.2, "HSE06": -1.1}, "d32_pm_per_V": {"r²SCAN+rVV10": -3.2, "r²SCAN": -2.8, "PBEsol": -2.9, "LDA": -4.6, "HSE06": -2.3}, "d15_pm_per_V": {"r²SCAN+rVV10": 0.5, "r²SCAN": -0.3, "PBEsol": 0.3, "LDA": 2.4, "HSE06": -0.7}, "d24_pm_per_V": {"r²SCAN+rVV10": 11.4, "r²SCAN": 11.3, "PBEsol": 12.5, "LDA": 14.0, "HSE06": 9.8}, "d33f_pm_per_V": {"r²SCAN+rVV10": -2.91, "r²SCAN": -2.39, "PBEsol": -2.82, "LDA": -2.8, "HSE06": -2.06}, "C11_C22_C33_GPa": {"r²SCAN+rVV10": [339, 363, 374], "r²SCAN": [327, 359, 372], "PBEsol": [329, 350, 361], "LDA": [336, 374, 384], "HSE06": [325, 369, 382]}, "C23_C13_C12_GPa": {"r²SCAN+rVV10": [133, 120, 145], "r²SCAN": [130, 111, 135], "PBEsol": [130, 118, 140], "LDA": [143, 135, 157], "HSE06": [132, 106, 131]}, "C44_C55_C66_GPa": {"r²SCAN+rVV10": [70, 68, 99], "r²SCAN": [70, 64, 96], "PBEsol": [66, 65, 95], "LDA": [67, 68, 100], "HSE06": [72, 63, 96]}, "Hill_bulk_and_shear_moduli_GPa": {"r²SCAN+rVV10": [207, 90], "r²SCAN": [201, 89], "PBEsol": [202, 86], "LDA": [218, 88], "HSE06": [201, 90]}, "gap_eV": {"r²SCAN+rVV10": 3.88, "r²SCAN": 3.94, "PBEsol": 3.46, "LDA": 3.44, "HSE06": 5.07}, "lattice_constants_A": {"r²SCAN+rVV10": [5.287, 5.104, 5.156], "r²SCAN": [5.302, 5.115, 5.169], "PBEsol": [5.273, 5.093, 5.143], "LDA": [5.224, 5.058, 5.104], "HSE06": [5.287, 5.103, 5.156]}, "what_explains_them_in_r²SCAN+rVV10": {"volume_per_cation_site_A3": 34.78, "density_g_per_cm3": 6.26, "by_element": {"Dy": {"coordination": 6.8, "bond_A": 2.307, "bader_charge_e": 2.21, "mean_born_charge_e": 4.01, "shift_against_O_pm_per_MV_per_cm": 1.5, "shift_against_O_pm_per_percent_of_strain": -1.28}, "Zr": {"coordination": 6.5, "bond_A": 2.137, "bader_charge_e": 2.68, "mean_born_charge_e": 5.3, "shift_against_O_pm_per_MV_per_cm": 1.2, "shift_against_O_pm_per_percent_of_strain": -0.86}, "O": {"coordination": 3.3, "bond_A": 2.149, "bader_charge_e": -1.35, "mean_born_charge_e": -2.65}}, "largest_shear_stress_that_the_held_shape_leaves_GPa": 0.7, "anions'_mean_polar_shift_A": 0.243, "vacancies'_and_guest_anions'_sites": [{"what": "anion vacancy", "bonded_sites": ["Zr", "Zr", "Zr"], "nearest_dopant_A": 3.5, "nearest_vacancy_A": 7.0}, {"what": "anion vacancy", "bonded_sites": ["Zr", "Zr", "Zr"], "nearest_dopant_A": 4.4, "nearest_vacancy_A": 7.0}], "effective_polar_frequency_per_cm": 285, "ions'_part_of_the_permittivity_33": {"linear": 26.7, "between fields of ±1 MV/cm": 27.0}, "with_the_ions_clamped": {"e33_C_per_m2": 0.54, "C33_GPa": 413}, "ions'_part_of_e33_C_per_m2": {"linear": -1.64, "between strains of ±0.5%": -1.65}}}, "tetragonal (P4₂/nmc)": {"mean_static_permittivity": {"r²SCAN+rVV10": 35.3, "r²SCAN": 35.7, "PBEsol": 38.4, "LDA": 32.9, "HSE06": 34.1}, "static_permittivity's_principal_values": {"r²SCAN+rVV10": [27.9, 35.9, 42.1], "r²SCAN": [29.8, 35.5, 41.9], "PBEsol": [30.4, 38.1, 46.9], "LDA": [27.0, 34.8, 36.8], "HSE06": [30.3, 33.7, 38.2]}, "mean_optical_permittivity": {"r²SCAN+rVV10": 4.97, "r²SCAN": 4.94, "PBEsol": 5.42, "LDA": 5.43, "HSE06": 4.6}, "Hill_bulk_and_shear_moduli_GPa": {"r²SCAN+rVV10": [189, 64]}, "gap_eV": {"r²SCAN+rVV10": 4.42, "r²SCAN": 4.42, "PBEsol": 3.9, "LDA": 3.88, "HSE06": 5.58}, "lattice_constants_A": {"r²SCAN+rVV10": [5.131, 5.129, 5.16], "r²SCAN": [5.144, 5.143, 5.177], "PBEsol": [5.116, 5.115, 5.143], "LDA": [5.074, 5.07, 5.091], "HSE06": [5.13, 5.129, 5.158]}, "share_of_Hf_and_Zr_with_eight_bonds_of_those_that_vacancies_allow": {"r²SCAN+rVV10": 0.9, "r²SCAN": 0.81, "PBEsol": 0.9, "LDA": 0.95, "HSE06": 0.76}, "what_explains_them_in_r²SCAN+rVV10": {"volume_per_cation_site_A3": 33.95, "density_g_per_cm3": 6.414, "by_element": {"Dy": {"coordination": 7.8, "bond_A": 2.342, "bader_charge_e": 2.22, "mean_born_charge_e": 4.02, "shift_against_O_pm_per_MV_per_cm": 0.66}, "Zr": {"coordination": 6.7, "bond_A": 2.155, "bader_charge_e": 2.69, "mean_born_charge_e": 5.39, "shift_against_O_pm_per_MV_per_cm": 0.95}, "O": {"coordination": 3.5, "bond_A": 2.174, "bader_charge_e": -1.36, "mean_born_charge_e": -2.7}}, "largest_shear_stress_that_the_held_shape_leaves_GPa": 0.7, "anions'_mean_tetragonal_shift_along_a_b_c_A": [0.07, 0.09, 0.16], "vacancies'_and_guest_anions'_sites": [{"what": "anion vacancy", "bonded_sites": ["Zr", "Zr", "Zr", "Zr"], "nearest_dopant_A": 4.2, "nearest_vacancy_A": 6.3}, {"what": "anion vacancy", "bonded_sites": ["Zr", "Zr", "Zr", "Zr"], "nearest_dopant_A": 4.2, "nearest_vacancy_A": 6.3}], "effective_polar_frequency_per_cm": 241, "ions'_part_of_the_permittivity_33": {"linear": 23.4, "between fields of ±1 MV/cm": 23.5}}}, "monoclinic (P2₁/c)": {"mean_static_permittivity": {"r²SCAN+rVV10": 19.4, "r²SCAN": 19.9, "PBEsol": 20.3, "LDA": 19.1, "HSE06": 19.2}, "static_permittivity's_principal_values": {"r²SCAN+rVV10": [16.6, 20.0, 21.6], "r²SCAN": [17.1, 20.4, 22.1], "PBEsol": [17.5, 20.8, 22.6], "LDA": [16.4, 19.5, 21.3], "HSE06": [16.7, 19.6, 21.2]}, "mean_optical_permittivity": {"r²SCAN+rVV10": 4.73, "r²SCAN": 4.7, "PBEsol": 5.13, "LDA": 5.12, "HSE06": 4.38}, "Hill_bulk_and_shear_moduli_GPa": {"r²SCAN+rVV10": [179, 84]}, "gap_eV": {"r²SCAN+rVV10": 3.98, "r²SCAN": 4.02, "PBEsol": 3.53, "LDA": 3.5, "HSE06": 5.15}, "lattice_constants_A": {"r²SCAN+rVV10": [5.33, 5.179, 5.242], "r²SCAN": [5.356, 5.199, 5.246], "PBEsol": [5.326, 5.176, 5.227], "LDA": [5.275, 5.134, 5.191], "HSE06": [5.348, 5.195, 5.225]}, "what_explains_them_in_r²SCAN+rVV10": {"angles_deg": [90.0, 90.0, 98.8], "volume_per_cation_site_A3": 35.74, "density_g_per_cm3": 6.092, "by_element": {"Dy": {"coordination": 6.6, "bond_A": 2.29, "bader_charge_e": 2.2, "mean_born_charge_e": 3.96, "shift_against_O_pm_per_MV_per_cm": 0.56}, "Zr": {"coordination": 6.5, "bond_A": 2.136, "bader_charge_e": 2.67, "mean_born_charge_e": 5.23, "shift_against_O_pm_per_MV_per_cm": 0.59}, "O": {"coordination": 3.4, "bond_A": 2.149, "bader_charge_e": -1.35, "mean_born_charge_e": -2.62}}, "largest_shear_stress_that_the_held_shape_leaves_GPa": 0.5, "vacancies'_and_guest_anions'_sites": [{"what": "anion vacancy", "bonded_sites": ["Dy", "Zr", "Zr"], "nearest_dopant_A": 2.1, "nearest_vacancy_A": 5.5}, {"what": "anion vacancy", "bonded_sites": ["Zr", "Zr", "Zr"], "nearest_dopant_A": 3.6, "nearest_vacancy_A": 5.5}], "effective_polar_frequency_per_cm": 336, "ions'_part_of_the_permittivity_33": {"linear": 15.2, "between fields of ±1 MV/cm": 15.2}}}}, "changes": {"from": "ZrO2, stress-free", "the polar phase's mean static permittivity": {"r²SCAN+rVV10": 0.9, "r²SCAN": 0.4, "PBEsol": 0.5, "LDA": 3.5, "HSE06": 0.4, "methods_agree_on_the_sign": "yes"}, "the polar phase's e33, in C/m²": {"r²SCAN+rVV10": 0.56, "r²SCAN": 0.58, "PBEsol": 0.54, "LDA": 0.69, "HSE06": 0.62, "methods_agree_on_the_sign": "yes"}, "the polar phase's d33 with its plane clamped, in pm/V": {"r²SCAN+rVV10": 1.52, "r²SCAN": 1.51, "PBEsol": 1.47, "LDA": 1.96, "HSE06": 1.5, "methods_agree_on_the_sign": "yes"}, "the tetragonal phase's mean static permittivity": {"r²SCAN+rVV10": -13.4, "r²SCAN": -21.1, "PBEsol": -13.1, "LDA": -7.3, "HSE06": -18.2, "methods_agree_on_the_sign": "yes"}, "the monoclinic phase's mean static permittivity": {"r²SCAN+rVV10": -0.4, "r²SCAN": -0.2, "PBEsol": -0.3, "LDA": -0.4, "HSE06": 0.0, "methods_agree_on_the_sign": "too close to tell"}}, "r²SCAN+rVV10_structure_of_the_polar_phase": {"cell_A": [[10.574, 0.0, 0.0], [0.0, 10.207, 0.0], [0.0, 0.0, 10.313]], "fractional_positions": {"Dy": "0.9912 0.9943 0.9930; 0.7622 0.4902 0.7415; 0.4945 0.4885 0.4963; 0.5117 0.2545 0.2472", "Zr": "0.9808 0.9952 0.5000; 0.9956 0.7655 0.7434; 0.0127 0.7604 0.2473; 0.9854 0.4954 0.0008; 0.9897 0.4948 0.4953; 0.0161 0.2600 0.7490; 0.0171 0.2613 0.2479; 0.7608 0.9969 0.7499; 0.7661 0.9918 0.2491; 0.7339 0.7622 0.0017; 0.7300 0.7597 0.4983; 0.7664 0.4939 0.2467; 0.7383 0.2630 0.0005; 0.7551 0.2590 0.4818; 0.4859 0.9955 0.0031; 0.4707 0.9672 0.4948; 0.5170 0.7592 0.7588; 0.5152 0.7529 0.2476; 0.4819 0.4954 0.0047; 0.5133 0.2602 0.7687; 0.2652 0.9889 0.7520; 0.2639 0.9935 0.2563; 0.2439 0.7664 0.0165; 0.2268 0.7528 0.5069; 0.2747 0.4732 0.7399; 0.2641 0.4928 0.2547; 0.2336 0.2623 0.0075; 0.2363 0.2532 0.4982", "O": "0.8575 0.8576 0.8689; 0.8738 0.8584 0.6197; 0.8627 0.8610 0.3739; 0.8817 0.8545 0.1267; 0.9467 0.5968 0.8254; 0.8242 0.5956 0.5562; 0.9345 0.5950 0.3173; 0.8205 0.5955 0.0683; 0.8748 0.3510 0.8749; 0.8962 0.3569 0.6148; 0.8750 0.3637 0.3677; 0.8851 0.3618 0.1239; 0.9306 0.0909 0.8037; 0.8088 0.0917 0.5727; 0.9259 0.1031 0.3329; 0.8177 0.1025 0.0839; 0.6131 0.8990 0.8770; 0.6209 0.9089 0.6250; 0.6089 0.8822 0.3755; 0.6338 0.8976 0.1263; 0.6721 0.6635 0.8341; 0.5802 0.6606 0.5933; 0.6805 0.6565 0.3245; 0.5674 0.6621 0.0735; 0.6083 0.3977 0.8745; 0.6309 0.3362 0.6173; 0.6364 0.3913 0.3685; 0.6372 0.4006 0.1170; 0.6810 0.1608 0.8208; 0.6730 0.1381 0.3448; 0.5714 0.1614 0.0563; 0.3645 0.8628 0.8824; 0.3737 0.8478 0.6300; 0.3601 0.8465 0.3802; 0.3860 0.8623 0.1315; 0.4038 0.6042 0.8326; 0.3143 0.5923 0.5810; 0.4304 0.5910 0.3130; 0.3183 0.5994 0.0791; 0.3692 0.3545 0.8782; 0.3827 0.3471 0.6344; 0.3583 0.3565 0.3775; 0.3771 0.3675 0.1210; 0.4303 0.0903 0.8244; 0.3344 0.0937 0.5831; 0.4221 0.0811 0.3397; 0.3234 0.1000 0.0855; 0.1253 0.8500 0.8670; 0.1268 0.8966 0.6245; 0.1102 0.8930 0.3761; 0.1412 0.8927 0.1294; 0.0719 0.6522 0.5919; 0.1767 0.6550 0.3336; 0.0743 0.6606 0.0703; 0.1252 0.4008 0.8713; 0.1388 0.3873 0.6205; 0.1166 0.3910 0.3739; 0.1332 0.4013 0.1252; 0.1758 0.1464 0.8357; 0.0724 0.1543 0.5744; 0.1780 0.1552 0.3281; 0.0751 0.1689 0.0811"}}, "notes_on_the_results": {"doubts": ["Of two searches for the stress-free polar phase, before any neutral vacancy was added, the less distorted cell was kept, which lay 15% of the way to another phase or variant. The other, at 28%, was 19 meV per formula unit lower in r²SCAN+rVV10.", "In HSE06 the tetragonal cell has distorted with the cell's own period, and only 76% of the Hf and Zr that could have eight bonds keep them. That can halve its permittivity. The other methods are in a less distorted form."]}, "run_times": ["one phase's search with PET-MAD, and its r²SCAN+rVV10 relaxations in our DFT code, 6 runs (94 atoms): 796 to 3,893 s each on 8 vCPUs (AMD EPYC).", "r²SCAN+rVV10 relaxations and responses to fields and strains, for 3 phases, in our DFT code (94 atoms): 3,139 s on 16 vCPUs (AMD EPYC).", "the phases relaxed again in r²SCAN, in our DFT code, with steps from PET-MAD (94 atoms): 206 s on 8 vCPUs (AMD EPYC).", "r²SCAN relaxations and responses to fields and strains, for 3 phases, in our DFT code (94 atoms): 1,612 s on 16 vCPUs (AMD EPYC).", "the phases relaxed again in PBEsol, in our DFT code, with steps from PET-MAD (94 atoms): 135 s on 8 vCPUs (AMD EPYC).", "PBEsol relaxations and responses to fields and strains, for 3 phases, in our DFT code (94 atoms): 934 s on 16 vCPUs (AMD EPYC).", "the phases relaxed again in LDA, in our DFT code, with steps from PET-MAD (94 atoms): 180 s on 8 vCPUs (AMD EPYC).", "LDA relaxations and responses to fields and strains, for 3 phases, in our DFT code (94 atoms): 1,156 s on 16 vCPUs (AMD EPYC).", "HSE06 relaxations and responses to fields and strains, for 3 phases, in our DFT code (94 atoms): 362 s on one H200."]}